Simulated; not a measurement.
{"formula": "Ag2SiS3", "space_group": "Cc", "property": "surface energy and band edges", "of": {"face": "(1 1 1)", "terminations": ["S, with Ag at 0.53 Å beneath it as cut", "S, with AgSi at 0.42 Å beneath it as cut"]}, "method": {"name": "r²SCAN on a slab", "program": "dft"}, "notes": ["The cut breaks 10.5 Ag–S (2.57 to 2.64 Å) and 1.5 Si–S (2.23 Å) bonds per nm², for the two new faces together.", "The slab's two sides differ, so its energy and stress are their means, and any pair of numbers is in the order of the terminations.", "The slab is bare and stoichiometric. A learned potential (PET-OMat) chose its cut.", "The remaining notes are on the crystal's structure and ground state.", "r²SCAN puts Cu's and Ag's filled d levels too high, so such a compound's gap is typically 0.6 to 1.1 eV too narrow, and can close."], "caution": "Some of these results are doubtful; see the notes after them.", "values": {"mean_surface_energy_J_per_m2": null, "ionisation_energy_eV": null, "electron_affinity_eV": null}, "structure": {"cell": {"a": 6.601, "b": 12.344, "c": 6.428, "beta": 103.86}, "sites": [["Ag", "4a", 0, 0.0999, 0], ["Ag", "4a", 0.0319, 0.2621, 0.5146], ["Si", "4a", 0.4778, 0.0792, 0.4841], ["S", "4a", 0.1036, 0.4399, 0.3373], ["S", "4a", 0.1292, 0.282, 0.9156], ["S", "4a", 0.1543, 0.0806, 0.4098]], "relaxed_in": "r²SCAN", "starting_structure": "a calculated one from the Open Quantum Materials Database", "slab": {"atoms": 60, "thickness_A": 19.1, "surface_cell": {"a": 7.0, "b": 10.02, "gamma": 108.4}}}, "ground_state": {"method": "r²SCAN", "program": "dft", "energy_above_hull_meV_per_atom": 14, "magnetic_order": "none"}, "notes_on_the_results": {"notes": ["As cut, the slab has an electric field inside, from a polar cut or from charge that passes between its sides, and it wasn't relaxed. Another termination of this face needn't have one. Such a field tilts a slab's levels, and makes its energy depend on its thickness. So its figures are unreliable, and none is given as a value.", "The remaining notes are on the crystal's structure and ground state.", "Started from a learned potential's guess instead, DFT relaxes the crystal into another form, with space group Cc and 20.89 Å³ per atom, which is 10 meV per atom lower.", "Another structure of this formula, one from the Materials Project in space group P2_1/c, lies 11 meV per atom below the crystal."], "on_the_method": {"known_error": "None applies, since it gives no value."}}, "run_times": {"this_property": ["The learned potential PET-OMat, first guess at the structure, which DFT may not use (12 atoms): 9 s on 4 vCPUs (AMD EPYC).", "The learned potential PET-OMat, screening and relaxations of candidate slabs, 5 runs (at most 128 atoms): from 81 s (1 face) to 7.7 min (14 faces) on 16 vCPUs (AMD EPYC), summing to 15 min.", "r²SCAN single point, 17 runs: from 12 s (24 atoms, 36 k-points) to 5.1 min (120 atoms, 35 k-points, cell with vacuum) on 16 vCPUs, summing to 32 min.", "r²SCAN single point, 9 runs: from 18 s (12 atoms, 4×4×4 k-mesh) to 51 s (24 atoms, 16 k-points, cell with vacuum) on 4 vCPUs (Intel Xeon), summing to 4.8 min.", "r²SCAN relaxation in a fixed cell, 3 runs (9 k-points, cell with vacuum): from 25 s (24 atoms, 7 steps) to 41 s (36 atoms, 8 steps) on 16 vCPUs (Intel Xeon), summing to 93 s.", "r²SCAN single point with band energies (36 atoms, 16 k-points, bands at 20 k-points, cell with vacuum): 93 s on 16 vCPUs (Intel Xeon).", "r²SCAN single point with band energies, 2 runs (12 atoms, bands at 1 k-point): 19 s (36 k-points) and 21 s (30 k-points) on 4 vCPUs (Intel Xeon).", "HSE06 single point with band energies (12 atoms, 36 k-points, bands at 2 k-points): 24 s on 16 vCPUs (Intel Xeon).", "HSE06 single point (24 atoms, 4 k-points, cell with vacuum): 17 s on 16 vCPUs (Intel Xeon).", "Together these used 14 vCPU-hours.", "These runs were for 9 cuts of its faces together."]}}